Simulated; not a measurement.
{"formula": "Cs6TaP4", "space_group": "P6_3mc", "property": "electric field gradients and quadrupole couplings", "method": {"name": "r²SCAN+rVV10", "program": "dft", "known_error": "In our tests on 74 crystals, none a known magnet or with a U, 83 quadrupole couplings lay typically 10% from the measured ones, but small ones can be far off, and in four salts with nearly degenerate d orbitals Fe's Mössbauer splittings were mostly 1.6 to 3 times too large."}, "notes": ["The gradients are for atoms at rest. Vzz is the tensor's principal value of largest size. A coupling is the size of eQVzz/h, for the isotope's tabulated quadrupole moment Q (Stone, IAEA, INDC(NDS)-0833, 2021). A site's number counts its element's sites in the structure's order.", "Spin–orbit coupling is left out, which can move the gradients at and beside Ta. In our tests it moved some heavy elements' by next to nothing, and Bi's in Bi₂Se₃ by over half.", "The gradients are those of the magnetic state, whose order, uneven filling of the orbitals or slight distortion can give a site a gradient or an asymmetry that the structure's symmetry forbids. Where it makes a site's atoms differ, the largest is given. An NQR line leaves out the hyperfine field of that order, which would split it."], "caution": "Some of these results are doubtful; see the notes after them.", "values": {"sites": {"Cs1": {"Vzz_1e21_V_per_m2": 8.81, "asymmetry": 0.14, "Vzz_axis": "at 68° to its shortest bond (to P)", "isotope": "133Cs", "quadrupole_coupling_size_MHz": 0.73, "highest_NQR_line_MHz": 0.156}, "Cs2": {"Vzz_1e21_V_per_m2": -14.2, "asymmetry": 0.44, "Vzz_axis": "at 37° to its shortest bond (to P)", "isotope": "133Cs", "quadrupole_coupling_size_MHz": 1.18, "highest_NQR_line_MHz": 0.248}, "Ta": {"Vzz_1e21_V_per_m2": 1.65, "asymmetry": 0.0, "isotope": "181Ta", "quadrupole_coupling_size_MHz": 127, "highest_NQR_line_MHz": 27.1}, "P1": {"Vzz_1e21_V_per_m2": -5.19, "asymmetry": 0.0}, "P2": {"Vzz_1e21_V_per_m2": -4.92, "asymmetry": 0.17}}}, "structure": {"cell": {"a": 10.761, "c": 8.724}, "sites": [["Cs", "6c", 0.1441, 0.8559, 0], ["Cs", "6c", 0.4631, 0.5369, 0.3098], ["Ta", "2b", "1/3", "2/3", 0.7098], ["P", "2b", "1/3", "2/3", 0.9822], ["P", "6c", 0.211, 0.789, 0.6237]], "relaxed_in": "r²SCAN+rVV10", "starting_structure": "a guess, made by putting other elements into another crystal's structure, and relaxing or resizing it with learned potentials"}, "ground_state": {"method": "r²SCAN+rVV10", "program": "dft", "energy_above_hull_meV_per_atom": 24, "magnetic_order": "ferromagnetic", "kind_of_order_is_decided_in_this_method": false}, "notes_on_the_results": {"notes": ["At Ta, P1 and P2, a coarser mesh of k-points may change the gradient by up to a quarter, or by 0.04 × 10²¹ V/m² where it is small.", "The remaining notes are on the crystal's structure and ground state.", "The magnetic order is undecided, since a rougher run with opposed spins, which are slight within the atomic spheres, ended near or below parallel spins and wasn't followed up. DFT often gives a metal weak moments that the real one lacks, so this one's may not be real.", "The ground state's Fermi level lies about 0.4 eV below a gap of about 0.8 eV, with 2 holes between them for every 22 atoms."]}, "run_times": {"this_property": ["r²SCAN+rVV10 single point with electric field gradients, 2 runs (22 atoms, spin-polarised): 3.2 min (150 k-points) and 4.4 min (288 k-points) on 16 vCPUs (Intel Xeon)."]}}